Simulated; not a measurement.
{"formula": "K2TcI2Br4", "space_group": "C2/m", "property": "magnetocrystalline anisotropy and orbital moments", "method": {"name": "r²SCAN with spin–orbit coupling, in the projected form, by second variation", "program": "dft", "known_error": "On insulators with first-row d³ or high-spin d⁵ ions in our tests, it missed the measured anisotropy by up to 0.35 meV per magnetic atom. On eight of those in the DFT code, second variation missed by up to 0.13 meV, which was half of that crystal's measured value, and gave the wrong sign for one with a tiny anisotropy. r²SCAN has no unique form for spins that can tilt. On 60 random magnets with small cells, in the DFT code but with older PAW data and coarser k-meshes, the spin–orbit part in its multicollinear form, which we trust less, differed from the projected form's by a median of 21%, and had the other sign for 6. In the projected form, second variation came within 10% of self-consistent runs for 56 of the 58 of those that had both."}, "notes": ["With 4d and 5d ions we have set three insulators against measurements, whose sizes are uncertain by a factor of two or three. For SrRu₂O₆ and NaOsO₃ r²SCAN gave the measured easy axis, but a smaller size, by up to about five times, or fifteen with canting left out. For (NH₄)₂ReF₆, with rubidium standing in for its ammonium, it gave about twice the size that a powder's susceptibility suggests, and the other sign.", "The anisotropy is for 0 K, and includes the dipolar energy. We haven't tested the orbital moments against measurements.", "The remaining notes are on the crystal's structure and ground state.", "Without a U, the gap in r²SCAN+rVV10 of a compound with moments on an open d shell can be several times too narrow.", "With spin–orbit coupling a gap in r²SCAN+rVV10 is usually too narrow, so it needn't be nearer the real one than the gap without.", "r²SCAN+rVV10 can choose the wrong magnetic order, or give one to a crystal that really has none."], "caution": "Some of these results are doubtful; see the notes after them.", "values": {"anisotropy_constant_MJ_per_m3": 0.011, "anisotropy_energy_meV_per_magnetic_atom": 0.021, "hard_axis": "[0.77 0 1]", "direction_is_clear_of_the_known_error": false, "orbital_moments_μB": {"spins along [−0.18 0 1]": {"Tc": 0.072, "Br": 0.004}, "spins along b": {"Tc": 0.068, "Br": 0.004}}}, "structure": {"cell": {"a": 13.023, "b": 7.387, "c": 7.544, "beta": 124.51}, "sites": [["K", "4i", 0.25, 0, 0.7836], ["Tc", "2a", 0, 0, 0], ["I", "4i", 0.2504, 0, 0.3169], ["Br", "8j", 0.0328, 0.2404, 0.7993]], "relaxed_in": "r²SCAN+rVV10", "starting_structure": "a calculated one from the Alexandria database"}, "ground_state": {"method": "r²SCAN+rVV10", "program": "dft", "energy_above_hull_meV_per_atom": 10, "magnetic_order": "antiferromagnetic"}, "notes_on_the_results": {"notes": ["In the calculated order, spins are parallel out to 7.39 Å, and opposed in all of the Tc–Tc pairs at 7.49 Å and in none at 7.54 Å. The real crystal's pattern can be another.", "Spin–orbit coupling is added to the collinear state by second variation. In r²SCAN the spin moments within atomic spheres are Tc ±2.22, Br ±0.03 μB. Without spin–orbit coupling, and on a rough k-mesh, the gap is about 1.7 eV.", "The easiest direction comes out as [−0.18 0 1]. Spins along b cost 0.021 meV per magnetic atom more, and along [0.77 0 1], the hardest, 1.810. The barrier between the first two is K = 0.011 MJ/m³, to within about 0.001 from the k-points and their smearing. K is less than semilocal functionals usually miss by in an insulator, so which direction is easier isn't settled.", "In meV per magnetic atom, the energy along b less that along [−0.18 0 1] is made of +0.0216 from spin–orbit coupling in second variation and −0.0005 from the dipolar fields between the atoms (without a sample's shape). Half the change in each element's spin–orbit energy is K +0.0012, Tc −0.0340, I +0.0304, Br +0.0260. That splits what two elements cause together equally between them, and would add up to the first part if second order were exact.", "Orbital moments are means over a site's atoms, projected on orthogonalised (Löwdin) atomic orbitals, in second variation, and positive where parallel to the atom's spin.", "The dipolar part is summed over the spin density of the run without spin–orbit coupling. It leaves out each atom's field on itself, taking an atom to be all the points that lie nearest to it. With touching spheres as the atoms, it would be −0.0006 meV per magnetic atom, in place of −0.0005.", "In its projected form, r²SCAN sees the spin density only along the direction that is being tested, so a tilt of the spins away from that direction has no exchange field.", "The finest k-mesh has 144 points, with a smearing of 0.05 eV. The directions are compared by their free energies at that smearing. The PAW data and the cutoff, of 528 eV, are the defaults of the DFT code."]}, "run_times": {"this_property": ["r²SCAN single point (18 atoms, 18 k-points, spin-polarised): 21 s on 8 vCPUs (Intel Xeon).", "NumPy and SciPy, dipolar sum over the spin density: 17 s on 8 vCPUs (Intel Xeon).", "r²SCAN single point with force-theorem magnetic anisotropy, continued from the converged state, 2 runs (18 atoms, 18 k-points, spin-polarised): 76 s and 3.8 min (144-point k-mesh for the non-self-consistent bands) on 8 vCPUs (Intel Xeon).", "Together these used 46 vCPU-minutes."]}}